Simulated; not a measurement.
{"formula": "AgZnPdF6", "space_group": "C2/c", "property": "refractive index and optical absorption", "method": {"name": "r²SCAN by independent particles, moved to HSE06's gap, without excitons, local fields, phonons or spin–orbit coupling", "program": "dft", "known_error": "We have no test on magnets, and in our tests on 54 other crystals with direct gaps over 1.2 eV, it missed the refractive index measured below the gap by 3% on average."}, "notes": ["The onsets share the error of HSE06's gap. In our one test on a magnet of a 4d or 5d metal HSE06's gap was about 2 eV wider than the measured one, and in 44 magnetic insulators of 3d metals it missed by 0.7 eV on average.", "The remaining notes are on the crystal's structure and ground state.", "r²SCAN can choose the wrong magnetic order, or give one to a crystal that really has none."], "caution": "Some of these results are doubtful; see the notes after them.", "structure": {"cell": {"a": 5.498, "b": 9.176, "c": 10.044, "beta": 90.02}, "sites": [["Ag", "4a", 0, 0, 0], ["Zn", "4e", 0, 0.3248, 0.25], ["Pd", "4e", 0, 0.6627, 0.25], ["F", "8f", 0.1415, 0.4999, 0.6459], ["F", "8f", 0.1628, 0.1802, 0.1351], ["F", "8f", 0.1712, 0.1839, 0.646]], "relaxed_in": "r²SCAN", "starting_structure": "a calculated one from the Alexandria database"}, "values": {"refractive_index_at_long_wavelengths": 1.99, "electronic_permittivity": 3.97, "refractive_index_at_589_nm": 2.42, "refractive_index_at_589_nm_by_polarisation": {"along b": 2.51, "at 12° from a": 2.18, "at 12° from c": 2.69}, "birefringence_at_long_wavelengths": 0.199, "birefringence_at_589_nm": 0.509, "abbe_number": null, "onset_of_direct_absorption_at_1_per_μm_eV": 1.83, "onset_above_band_gap_eV": 0.06, "onset_of_direct_absorption_at_10_per_μm_eV": 2.01, "direct_absorption_at_589_nm_per_μm": 25, "efficiency_of_an_ideal_solar_cell_0.5_μm_thick_by_direct_absorption_percent": 25.4}, "ground_state": {"method": "r²SCAN", "program": "dft", "energy_above_hull_meV_per_atom": 53, "magnetic_order": "antiferromagnetic", "kind_of_order_is_decided_in_this_method": false}, "notes_on_the_results": {"notes": ["Every transition is moved up by 1.29 eV, which makes the least direct gap 1.81 eV, as in HSE06. The band gap in HSE06 is 1.77 eV, and without phonons nothing is absorbed between the two.", "The transition across r²SCAN's least direct gap is weak: its Kane energy 2|p|²/m is 0.02 eV, as a mean over polarisations. No transition at that point up to 3.0 eV higher has a mean Kane energy of 1 eV.", "Some polarisation reaches 1 per μm at 1.81 eV, and at 1.94 eV all of them do, a spread of 0.13 eV. The first polarisation lies at 29° from a and the last along b, 90° apart.", "Up to 9 eV, the mean ε₂, smoothed by 0.1 eV, has 5 peaks, of which the lowest in energy and the most prominent are 4.0 at 2.1 eV, 5.2 at 2.6 eV, 1.3 at 3.7 eV and 2.8 at 7.1 eV.", "Light of 589 nm lies above the direct gap, so the index there is the real part of a complex one, which we haven't tested and which can change fast with the wavelength. The mean index doesn't rise from 656 nm to 486, where it is 2.66 and 2.40, so it has no Abbe number.", "Sunlight (AM1.5G) offers 20.4 mA/cm² above the band gap of 1.77 eV, of which a film 500 nm thick on a mirror, with no reflection at its front, absorbs 18.8. With only the radiative loss of a perfect absorber with that gap, a film's efficiency would be 25.4%. That is as uncertain as the absorption near the edge.", "The shift exceeds the gap that it corrects, so the strength of the absorption near the edge is uncertain. Where that absorption is strong, the index is uncertain too, even at long wavelengths. In a magnet one shift for all transitions is crude, and those within an ion's own shell, which colour many such crystals, are missing.", "The remaining notes are on the crystal's structure and ground state.", "The crystal's relaxation began in space group P-31c with 18 atoms in the primitive cell, and didn't keep that symmetry.", "The magnetic order is undecided, since the states that were compared may fill their orbitals differently.", "Against the structure on which the magnetic orders were first compared, the lowest one's relaxation strains the crystal by up to 2.4% and shifts atoms by up to 0.12 Å.", "Without a U, the gap in r²SCAN of a compound with moments on an open d shell can be several times too narrow."]}, "run_times": {"this_property": ["HSE06 single point with band energies (36 atoms, 16 k-points, bands at 5 k-points, spin-polarised): 43 s on 32 vCPUs (AMD EPYC).", "r²SCAN single point with independent-particle optics (36 atoms, 250 k-points, 310 bands, k·p interpolation between the k-points, spin-polarised): 5.1 min on 16 vCPUs (AMD EPYC).", "r²SCAN single point with independent-particle optics (36 atoms, 250 k-points, 1 k-point for the optics, 66 empty bands, spin-polarised): 3.4 min on 16 vCPUs (AMD EPYC).", "Together these used 2.6 vCPU-hours."]}}